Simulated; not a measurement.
{"formula": "Al2Hf5N3", "space_group": "R-3m", "property": "relaxed structure and formation energy", "method": {"name": "r²SCAN", "program": "dft", "known_error": "On compounds other than oxides and halides in our tests, it missed measured formation enthalpies by 0.06 eV per atom and volumes by 1.6% on average. Its competing phases and elements may have used one too. Put on one zero, their energies agreed within 0.13 meV per atom in nine of ten, but about one magnetic run in fifty ended in another state."}, "notes": ["A learned potential took the relaxation's first steps, and DFT finished it. No distortion of lower symmetry was looked for, except any that an order of spins or orbitals brings, so the crystal may be unstable against one.", "The values with spin–orbit coupling rest on a further run, with no atom moved. All the others leave it out.", "The hull is built from a list of measured and predicted phases of these elements, in the same method. Most of those were relaxed by a learned potential and then loosely by DFT, which in a few left the potential's cell as it was.", "In our tests the cohesive energies of 22 transition metals missed by 0.4 eV per atom on average, and a compound carries its elements' errors in proportion.", "The states at the Fermi level are averaged over about 0.1 eV.", "A label such as Hf1 counts that element's sites, in the structure's order.", "The formation energy is relative to fcc Al, hcp Hf and N₂ molecules.", "Our list of phases has no other structure of this formula, so none was compared."], "values": {"formation_energy_eV_per_atom": -1.315, "energy_above_hull_meV_per_atom": 33, "cohesive_energy_eV_per_atom": 6.65, "band_gap_eV": 0.0, "states_at_fermi_level_per_eV_per_atom": 0.34, "unenhanced_sommerfeld_coefficient_mJ_per_K2_per_mol_of_atoms": 0.8, "density_g_per_cm3": 11.09, "volume_Å3_per_atom": 14.79, "magnetic_order": "none", "formation_energy_with_spin_orbit_eV_per_atom": -1.315, "band_gap_with_spin_orbit_eV": 0.0, "states_at_fermi_level_with_spin_orbit_per_eV_per_atom": 0.34, "dimensions_of_bonding": 3, "is_polar": false, "nearest_neighbours_Å": {"Hf–N": 2.24, "Al–Hf": 2.91}, "neighbours": {"Al": "6 Hf (3 at 2.91 and 3 at 2.94 Å) and 6 Al at 3.18 Å [anticuboctahedron]", "Hf1": "6 N at 2.24 Å and 12 Hf (6 at 3.18 and 6 at 3.21 Å) [HfN₆ octahedron]", "Hf2": "3 N at 2.24 Å, 3 Al at 2.94 Å and 9 Hf (3 at 3.15 and 6 at 3.18 Å)", "Hf3": "3 N at 2.28 Å, 3 Al at 2.91 Å and 9 Hf (6 at 3.18 and 3 at 3.21 Å)", "N1": "6 Hf at 2.24 Å [NHf₆ octahedron]", "N2": "6 Hf (3 at 2.24 and 3 at 2.28 Å) [NHf₆ octahedron]"}, "lowest_mixture_of_other_formulas": [{"formula": "HfN", "space_group": "P6_3/mmc", "share_of_atoms": 0.467, "formation_energy_eV_per_atom": -1.918, "structure_is_from": "OQMD"}, {"formula": "Hf3AlN", "space_group": "Cmcm", "share_of_atoms": 0.333, "formation_energy_eV_per_atom": -1.051, "structure_is_from": "the Materials Project"}, {"formula": "HfAl2", "space_group": "P6_3/mmc", "share_of_atoms": 0.2, "formation_energy_eV_per_atom": -0.512, "structure_is_from": "the Materials Project"}], "energy_above_that_mixture_meV_per_atom": 33}, "structure": {"cell": {"a": 3.175, "c": 50.824}, "sites": [["Al", "6c", 0, 0, 0.0964], ["Hf", "3a", 0, 0, 0], ["Hf", "6c", 0, 0, 0.1918], ["Hf", "6c", 0, 0, 0.2814], ["N", "3b", 0, 0, 0.5], ["N", "6c", 0, 0, 0.3585]], "relaxed_in": "r²SCAN", "before_relaxation": {"source": "a calculated one, made by putting other elements into a structure from the Materials Project or the Crystallography Open Database and relaxing it with the learned potential PET-OMat", "space_group": "R-3m", "cell": {"a": 3.197, "c": 50.807}, "sites": [["Al", "6c", 0, 0, 0.0959], ["Hf", "3a", 0, 0, 0], ["Hf", "6c", 0, 0, 0.1918], ["Hf", "6c", 0, 0, 0.2824], ["N", "3b", 0, 0, 0.5], ["N", "6c", 0, 0, 0.3588]]}}, "notes_on_the_results": {"notes": ["The HfN in the mixture lies 39 meV per atom below a measured form, which is in space group Fm-3m (COD 1539063).", "No lower state came from starting with parallel spins."]}, "run_times": {"relaxation_and_ground_state": ["The learned potential PET-MAD, first guess at the structure, which DFT may not use (10 atoms): 13 s on 4 vCPUs (AMD EPYC).", "r²SCAN single point, 5 runs (10 atoms): from 11 s (242 k-points, light settings) to 20 s (625 k-points) on 4 vCPUs (AMD EPYC), summing to 80 s.", "r²SCAN relaxation (10 atoms, 361 k-points, 5 steps): 14 s on 16 vCPUs (AMD EPYC).", "r²SCAN single point with band energies (10 atoms, 361 k-points, bands at 179 k-points): 11 s on 16 vCPUs (AMD EPYC).", "r²SCAN single point with density of states (10 atoms, 169 k-points, 1,352-point k-mesh for the density of states): 8 s on 16 vCPUs (AMD EPYC).", "r²SCAN+SOC single point with density of states (10 atoms, 169 k-points, 1,352-point k-mesh for the density of states): 35 s on 16 vCPUs (AMD EPYC).", "Together these used 24 vCPU-minutes."]}}